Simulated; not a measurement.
{"formula": "Pt3Ag", "space_group": "Pm-3m", "property": "Raman spectrum", "method": {"name": "harmonic modes at Γ, from force constants by perturbation theory in r²SCAN", "program": "The DFT code, with our own scripts for the modes and their symmetries", "known_error": "In our tests on 8 metals, half of 23 measured Raman lines were met within 2.1%, but three were 13 to 15% off."}, "notes": ["The k-points can move a metal's low modes far: in our tests a denser mesh raised one by half in one metal, and made a large imaginary one real in another.", "The values leave out spin–orbit coupling.", "The remaining notes are on the crystal's structure and ground state.", "A real form can lie above another if it is made at high pressure or temperature. DFT can also misrank two forms, as r²SCAN puts rutile above anatase, and hcp Co above bcc."], "caution": "The crystal's structure or ground state is in some doubt; see the notes after the results.", "values": {"lines_allowed_by_symmetry": 0, "strongest_line_cm-1": null, "strongest_line_percent_of_area": null, "strongest_line_efficiency_1e-9_per_cm_per_sr": 0, "total_efficiency_1e-9_per_cm_per_sr": 0, "lines": [], "optical_modes_by_where_symmetry_allows_them": {"infrared": "2T1u", "neither Raman nor infrared": "T2u"}}, "structure": {"cell": {"a": 3.968}, "sites": [["Pt", "3c", 0, 0.5, 0.5], ["Ag", "1a", 0, 0, 0]], "relaxed_in": "r²SCAN", "starting_structure": "a calculated one from the Materials Project"}, "ground_state": {"method": "r²SCAN", "program": "dft", "energy_above_hull_meV_per_atom": 44, "magnetic_order": "none"}, "notes_on_the_results": {"notes": ["There is no first-order Raman line. Weaker scattering by pairs of phonons isn't calculated.", "A separate calculation of its harmonic spectrum, by frozen waves, found no imaginary mode at its own wavevectors.", "The remaining notes are on the crystal's structure and ground state.", "Another structure of this formula, one from Alexandria in space group R-3m, lies 16 meV per atom below the crystal."]}, "run_times": {"this_property": ["r²SCAN DFPT Γ-point phonons with their ground state (4 atoms, 3,456 k-points): 4.5 min on 16 vCPUs (Intel Xeon)."]}}